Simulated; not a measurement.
{"material": "amorphous P₀.₆Hf₀.₄O₂.₃ on 4H-SiC", "family": "amorphous insulators on GaN and silicon carbide", "design": {"channel": "4H-SiC", "host": "P", "guest": "Hf", "share": 0.4, "nitrogen": 0}, "what": "one periodic stack of amorphous P₀.₆Hf₀.₄O₂.₃ and 4H-SiC(0001), with two interfaces", "formula": "Hf12C120H24O81P18Si120", "method": "Quenched from the melt with the learned potential PET-MAD, and partly relaxed in r²SCAN with the channel's inner planes held. The barriers use this stack's line-up, HSE06 edges for the channel, and dielectric-dependent PBE0 edges for the vibrating glass. The channel is two mirrored halves, whose backs are capped with hydrogen and face each other across a gap.", "check_against_measurements": {"summary": "Barriers for holes were compared with 18 photoemission values from three groups, mostly of simple oxides on GaN. A change of insulator within one group's values was 0.63 eV off, against 1.03 eV for predicting no change, but among the metal oxides alone it was hardly better than predicting no change. Barriers for electrons failed the same check (1.6 eV off, no better than no change), and oxynitrides, the interface's own dipole and the other properties are unchecked.", "properties": {"barrier for holes": {"bar": "missed, with an error in a change of 0.63 eV, where 0.5 was allowed and predicting no change gives 1.03", "least_change_taken_as_resolved": "0.65 eV"}}, "failed": {"barrier for electrons": "an error in a change of 1.63 eV, against a bar of 0.50 and 1.60 for predicting no change"}}, "known_limit": "Against 12 measured cases on GaN and SiC, ten of this method's conduction edges were within about 0.8 eV, as often high as low. MgO's was about 3 eV too low, and that of an oxide of Al and Ti 1.5 eV too high. So a change in the barrier for electrons between insulators was no better than predicting none.", "caveats": ["By our own rule, a cell is partly crystallised if its cations' strongest Bragg peak is over half a perfect crystal's. Glassy ones have 0.15 to 0.4 of it, and some lie between.", "The hybrid's gaps of these glasses can miss those of real films by about 2 eV either way. Silica's is 9.9 eV against a measured 8.9 (Afanas'ev and Stesmans, 2000), and MgO's barriers on GaN are 2.3 eV for holes and 0.1 for electrons, against a measured 1.2 and 2.8 (Supardan and colleagues, 2019)."], "quench_ps": 13.8, "partly_crystallised": false, "strongest_bragg_peak_of_the_cations": 0.201, "barriers_ev": {"electrons": 2.575, "holes": 2.797}, "r2scan_gap_at_one_k_point_ev": 1.947, "largest_force_left_ev_angstrom": 0.072, "structure_from_learned_potential": {"lattice_angstrom": [[9.228, 5.328, 0.0], [-9.228, 5.328, 0.0], [0.0, 0.0, 46.885]], "sites_fractional": [["Si", 0.9995, 0.5013, 0.5828], ["Si", 0.166, 0.8337, 0.5839], ["Si", 0.0012, 0.9983, 0.5875], ["Si", 0.1661, 0.3328, 0.5857], ["Si", 0.3254, 0.6677, 0.5868], ["Si", 0.3302, 0.1644, 0.5853], ["Si", 0.4989, 0.5057, 0.5842], ["Si", 0.6689, 0.8352, 0.5862], ["Si", 0.4974, 0.9995, 0.5843], ["Si", 0.6671, 0.3357, 0.5849], ["Si", 0.8333, 0.666, 0.5827], ["Si", 0.8316, 0.1655, 0.5838], ["C", 0.1642, 0.667, 0.57], ["C", 0.3331, 0.0011, 0.5711], ["C", 0.1642, 0.1653, 0.5719], ["C", 0.3301, 0.5014, 0.5721], ["C", 0.499, 0.8316, 0.5725], ["C", 0.4985, 0.3351, 0.5727], ["C", 0.6663, 0.6692, 0.571], ["C", 0.8354, 0.9999, 0.5723], ["C", 0.6652, 0.1673, 0.571], ["C", 0.8321, 0.4989, 0.5701], ["C", 1.0, 0.8356, 0.571], ["C", 0.9996, 0.3327, 0.5715], ["Si", 0.1665, 0.6668, 0.5305], ["Si", 0.3332, 0.0002, 0.5309], ["Si", 0.1656, 0.1658, 0.5314], ["Si", 0.3325, 0.5004, 0.5314], ["Si", 0.4997, 0.8325, 0.5316], ["Si", 0.4995, 0.3336, 0.5314], ["Si", 0.6663, 0.6675, 0.5308], ["Si", 0.834, 0.9997, 0.5314], ["Si", 0.6663, 0.1667, 0.5308], ["Si", 0.8332, 0.4997, 0.5304], ["Si", 0.0002, 0.8345, 0.5309], ["Si", 0.0002, 0.333, 0.5309], ["C", 0.1667, 0.5, 0.5175], ["C", 0.3333, 0.8333, 0.5175], ["C", 0.1667, 1.0, 0.5175], ["C", 0.3333, 0.3333, 0.5175], ["C", 0.5, 0.6667, 0.5175], ["C", 0.5, 0.1667, 0.5175], ["C", 0.6667, 0.5, 0.5175], ["C", 0.8333, 0.8333, 0.5175], ["C", 0.6667, 1.0, 0.5175], ["C", 0.8333, 0.3333, 0.5175], ["C", 0.0, 0.6667, 0.5175], ["C", 0.0, 0.1667, 0.5175], ["Si", 0.1667, 0.5, 0.4771], ["Si", 0.3333, 0.8333, 0.4771], ["Si", 0.1667, 1.0, 0.4771], ["Si", 0.3333, 0.3333, 0.4771], ["Si", 0.5, 0.6667, 0.4771], ["Si", 0.5, 0.1667, 0.4771], ["Si", 0.6667, 0.5, 0.4771], ["Si", 0.8333, 0.8333, 0.4771], ["Si", 0.6667, 1.0, 0.4771], ["Si", 0.8333, 0.3333, 0.4771], ["Si", 0.0, 0.6667, 0.4771], ["Si", 0.0, 0.1667, 0.4771], ["C", 0.1667, 0.6667, 0.4636], ["C", 0.3333, 0.0, 0.4636], ["C", 0.1667, 0.1667, 0.4636], ["C", 0.3333, 0.5, 0.4636], ["C", 0.5, 0.8333, 0.4636], ["C", 0.5, 0.3333, 0.4636], ["C", 0.6667, 0.6667, 0.4636], ["C", 0.8333, 0.0, 0.4636], ["C", 0.6667, 0.1667, 0.4636], ["C", 0.8333, 0.5, 0.4636], ["C", 0.0, 0.8333, 0.4636], ["C", 0.0, 0.3333, 0.4636], ["Si", 0.1667, 0.6667, 0.4234], ["Si", 0.3333, 0.0, 0.4234], ["Si", 0.1667, 0.1667, 0.4234], ["Si", 0.3333, 0.5, 0.4234], ["Si", 0.5, 0.8333, 0.4234], ["Si", 0.5, 0.3333, 0.4234], ["Si", 0.6667, 0.6667, 0.4234], ["Si", 0.8333, 0.0, 0.4234], ["Si", 0.6667, 0.1667, 0.4234], ["Si", 0.8333, 0.5, 0.4234], ["Si", 0.0, 0.8333, 0.4234], ["Si", 0.0, 0.3333, 0.4234], ["C", 1.0, 0.5, 0.4101], ["C", 0.1667, 0.8333, 0.4101], ["C", 0.0, 0.0, 0.4101], ["C", 0.1667, 0.3333, 0.4101], ["C", 0.3333, 0.6667, 0.4101], ["C", 0.3333, 0.1667, 0.4101], ["C", 0.5, 0.5, 0.4101], ["C", 0.6667, 0.8333, 0.4101], ["C", 0.5, 1.0, 0.4101], ["C", 0.6667, 0.3333, 0.4101], ["C", 0.8333, 0.6667, 0.4101], ["C", 0.8333, 0.1667, 0.4101], ["Si", 1.0, 0.5, 0.3697], ["Si", 0.1667, 0.8333, 0.3697], ["Si", 0.0, 0.0, 0.3697], ["Si", 0.1667, 0.3333, 0.3697], ["Si", 0.3333, 0.6667, 0.3697], ["Si", 0.3333, 0.1667, 0.3697], ["Si", 0.5, 0.5, 0.3697], ["Si", 0.6667, 0.8333, 0.3697], ["Si", 0.5, 1.0, 0.3697], ["Si", 0.6667, 0.3333, 0.3697], ["Si", 0.8333, 0.6667, 0.3697], ["Si", 0.8333, 0.1667, 0.3697], ["C", 0.1667, 0.6667, 0.3562], ["C", 0.3333, 0.0, 0.3562], ["C", 0.1667, 0.1667, 0.3562], ["C", 0.3333, 0.5, 0.3562], ["C", 0.5, 0.8333, 0.3562], ["C", 0.5, 0.3333, 0.3562], ["C", 0.6667, 0.6667, 0.3562], ["C", 0.8333, 0.0, 0.3562], ["C", 0.6667, 0.1667, 0.3562], ["C", 0.8333, 0.5, 0.3562], ["C", 0.0, 0.8333, 0.3562], ["C", 0.0, 0.3333, 0.3562], ["H", 0.1667, 0.6667, 0.3334], ["H", 0.3333, 0.0, 0.3334], ["H", 0.1667, 0.1667, 0.3334], ["H", 0.3333, 0.5, 0.3334], ["H", 0.5, 0.8333, 0.3334], ["H", 0.5, 0.3333, 0.3334], ["H", 0.6667, 0.6667, 0.3334], ["H", 0.8333, 0.0, 0.3334], ["H", 0.6667, 0.1667, 0.3334], ["H", 0.8333, 0.5, 0.3334], ["H", 0.0, 0.8333, 0.3334], ["H", 0.0, 0.3333, 0.3334], ["Si", 0.9922, 0.4895, 0.0], ["Si", 0.1593, 0.8337, 0.9993], ["Si", 0.9991, 0.0156, 0.0007], ["Si", 0.1643, 0.3408, 0.0016], ["Si", 0.336, 0.6698, 0.001], ["Si", 0.3229, 0.1705, 0.9976], ["Si", 0.4989, 0.506, 0.0004], ["Si", 0.6623, 0.8329, 0.0013], ["Si", 0.4971, 0.0038, 0.0017], ["Si", 0.6619, 0.3293, 0.0], ["Si", 0.8378, 0.6757, 0.9992], ["Si", 0.8215, 0.1619, 0.0017], ["C", 0.1624, 0.6642, 0.0113], ["C", 0.3272, 0.002, 0.0117], ["C", 0.1672, 0.1753, 0.0147], ["C", 0.3335, 0.5039, 0.0146], ["C", 0.4978, 0.837, 0.0144], ["C", 0.4963, 0.335, 0.0112], ["C", 0.6682, 0.6684, 0.0134], ["C", 0.826, 0.9986, 0.0141], ["C", 0.6614, 0.1681, 0.0158], ["C", 0.8307, 0.5018, 0.0116], ["C", 0.9993, 0.8416, 0.0132], ["C", 0.9929, 0.3278, 0.0146], ["Si", 0.1659, 0.6661, 0.0531], ["Si", 0.3317, 0.0006, 0.0531], ["Si", 0.1673, 0.1683, 0.0541], ["Si", 0.3336, 0.5005, 0.0543], ["Si", 0.4999, 0.8342, 0.0543], ["Si", 0.4989, 0.3333, 0.0529], ["Si", 0.6675, 0.6669, 0.0538], ["Si", 0.832, 0.9996, 0.0541], ["Si", 0.6659, 0.167, 0.0548], ["Si", 0.8328, 0.5003, 0.0532], ["Si", 1.0, 0.8351, 0.0535], ["Si", 0.9987, 0.3319, 0.0543], ["C", 0.1667, 0.5, 0.067], ["C", 0.3333, 0.8333, 0.067], ["C", 0.1667, 1.0, 0.067], ["C", 0.3333, 0.3333, 0.067], ["C", 0.5, 0.6667, 0.067], ["C", 0.5, 0.1667, 0.067], ["C", 0.6667, 0.5, 0.067], ["C", 0.8333, 0.8333, 0.067], ["C", 0.6667, 1.0, 0.067], ["C", 0.8333, 0.3333, 0.067], ["C", 0.0, 0.6667, 0.067], ["C", 0.0, 0.1667, 0.067], ["Si", 0.1667, 0.5, 0.1074], ["Si", 0.3333, 0.8333, 0.1074], ["Si", 0.1667, 1.0, 0.1074], ["Si", 0.3333, 0.3333, 0.1074], ["Si", 0.5, 0.6667, 0.1074], ["Si", 0.5, 0.1667, 0.1074], ["Si", 0.6667, 0.5, 0.1074], ["Si", 0.8333, 0.8333, 0.1074], ["Si", 0.6667, 1.0, 0.1074], ["Si", 0.8333, 0.3333, 0.1074], ["Si", 0.0, 0.6667, 0.1074], ["Si", 0.0, 0.1667, 0.1074], ["C", 0.1667, 0.6667, 0.1209], ["C", 0.3333, 0.0, 0.1209], ["C", 0.1667, 0.1667, 0.1209], ["C", 0.3333, 0.5, 0.1209], ["C", 0.5, 0.8333, 0.1209], ["C", 0.5, 0.3333, 0.1209], ["C", 0.6667, 0.6667, 0.1209], ["C", 0.8333, 0.0, 0.1209], ["C", 0.6667, 0.1667, 0.1209], ["C", 0.8333, 0.5, 0.1209], ["C", 0.0, 0.8333, 0.1209], ["C", 0.0, 0.3333, 0.1209], ["Si", 0.1667, 0.6667, 0.1611], ["Si", 0.3333, 0.0, 0.1611], ["Si", 0.1667, 0.1667, 0.1611], ["Si", 0.3333, 0.5, 0.1611], ["Si", 0.5, 0.8333, 0.1611], ["Si", 0.5, 0.3333, 0.1611], ["Si", 0.6667, 0.6667, 0.1611], ["Si", 0.8333, 0.0, 0.1611], ["Si", 0.6667, 0.1667, 0.1611], ["Si", 0.8333, 0.5, 0.1611], ["Si", 0.0, 0.8333, 0.1611], ["Si", 0.0, 0.3333, 0.1611], ["C", 1.0, 0.5, 0.1744], ["C", 0.1667, 0.8333, 0.1744], ["C", 0.0, 0.0, 0.1744], ["C", 0.1667, 0.3333, 0.1744], ["C", 0.3333, 0.6667, 0.1744], ["C", 0.3333, 0.1667, 0.1744], ["C", 0.5, 0.5, 0.1744], ["C", 0.6667, 0.8333, 0.1744], ["C", 0.5, 1.0, 0.1744], ["C", 0.6667, 0.3333, 0.1744], ["C", 0.8333, 0.6667, 0.1744], ["C", 0.8333, 0.1667, 0.1744], ["Si", 1.0, 0.5, 0.2148], ["Si", 0.1667, 0.8333, 0.2148], ["Si", 0.0, 0.0, 0.2148], ["Si", 0.1667, 0.3333, 0.2148], ["Si", 0.3333, 0.6667, 0.2148], ["Si", 0.3333, 0.1667, 0.2148], ["Si", 0.5, 0.5, 0.2148], ["Si", 0.6667, 0.8333, 0.2148], ["Si", 0.5, 1.0, 0.2148], ["Si", 0.6667, 0.3333, 0.2148], ["Si", 0.8333, 0.6667, 0.2148], ["Si", 0.8333, 0.1667, 0.2148], ["C", 0.1667, 0.6667, 0.2283], ["C", 0.3333, 0.0, 0.2283], ["C", 0.1667, 0.1667, 0.2283], ["C", 0.3333, 0.5, 0.2283], ["C", 0.5, 0.8333, 0.2283], ["C", 0.5, 0.3333, 0.2283], ["C", 0.6667, 0.6667, 0.2283], ["C", 0.8333, 0.0, 0.2283], ["C", 0.6667, 0.1667, 0.2283], ["C", 0.8333, 0.5, 0.2283], ["C", 0.0, 0.8333, 0.2283], ["C", 0.0, 0.3333, 0.2283], ["H", 0.1667, 0.6667, 0.2511], ["H", 0.3333, 0.0, 0.2511], ["H", 0.1667, 0.1667, 0.2511], ["H", 0.3333, 0.5, 0.2511], ["H", 0.5, 0.8333, 0.2511], ["H", 0.5, 0.3333, 0.2511], ["H", 0.6667, 0.6667, 0.2511], ["H", 0.8333, 0.0, 0.2511], ["H", 0.6667, 0.1667, 0.2511], ["H", 0.8333, 0.5, 0.2511], ["H", 0.0, 0.8333, 0.2511], ["H", 0.0, 0.3333, 0.2511], ["O", 0.5322, 0.8531, 0.6764], ["P", 0.5027, 0.6759, 0.9515], ["O", 0.1277, 0.5331, 0.9267], ["O", 0.4129, 0.368, 0.6595], ["O", 0.6882, 0.7934, 0.8715], ["P", 0.1714, 0.9912, 0.8748], ["O", 0.9867, 0.1727, 0.6712], ["O", 0.1356, 0.8205, 0.9643], ["P", 0.0065, 0.4697, 0.8222], ["O", 0.4894, 0.7143, 0.835], ["O", 0.4785, 0.0004, 0.8587], ["O", 0.2244, 0.3821, 0.7055], ["P", 0.4042, 0.7064, 0.6841], ["O", 0.1658, 0.3233, 0.6208], ["Hf", 0.9879, 0.1416, 0.8422], ["O", 0.6898, 0.3986, 0.736], ["O", 0.7813, 0.0356, 0.7105], ["Hf", 0.5834, 0.6127, 0.8518], ["Hf", 0.1426, 0.1562, 0.9348], ["O", 0.9042, 0.0227, 0.8039], ["O", 0.0118, 0.7491, 0.6647], ["O", 0.8484, 0.2775, 0.7279], ["O", 0.3059, 0.0923, 0.8505], ["Hf", 0.8245, 0.3281, 0.6433], ["O", 0.0499, 0.5761, 0.7404], ["O", 0.2893, 0.2687, 0.742], ["P", 0.4477, 0.1009, 0.8422], ["O", 0.9941, 0.673, 0.9218], ["O", 0.4118, 0.6712, 0.7149], ["O", 0.2879, 0.6493, 0.7653], ["O", 0.9695, 0.4383, 0.9662], ["P", 0.5038, 0.5253, 0.6517], ["O", 0.6538, 0.9833, 0.8087], ["P", 0.6517, 0.1535, 0.9516], ["O", 0.8856, 0.437, 0.8816], ["O", 0.8102, 0.0801, 0.8596], ["P", 0.6846, 0.5381, 0.7317], ["O", 0.7354, 0.6248, 0.762], ["O", 0.8853, 0.9153, 0.6851], ["O", 0.6494, 0.1469, 0.9208], ["P", 0.8262, 0.505, 0.8597], ["O", 0.1654, 0.829, 0.6182], ["Hf", 0.1282, 0.6715, 0.6449], ["O", 0.1118, 0.5843, 0.842], ["P", 0.129, 0.5394, 0.7637], ["O", 0.0172, 0.9165, 0.9311], ["O", 0.0476, 0.9889, 0.8586], ["O", 0.9443, 0.4738, 0.6736], ["Hf", 0.887, 0.4729, 0.7138], ["O", 0.5132, 0.0228, 0.9666], ["O", 0.6858, 0.8521, 0.6216], ["O", 0.535, 0.2058, 0.8208], ["O", 0.0036, 0.0684, 0.9688], ["O", 0.183, 0.8577, 0.88], ["O", 0.5007, 0.5379, 0.9656], ["Hf", 0.637, 0.9905, 0.6445], ["O", 0.8208, 0.1634, 0.6193], ["O", 0.501, 0.0003, 0.6193], ["P", 0.2616, 0.4158, 0.8842], ["O", 0.8326, 0.6642, 0.6168], ["O", 0.9339, 0.6644, 0.8631], ["O", 0.7801, 0.1461, 0.9674], ["O", 0.2608, 0.7, 0.6785], ["O", 0.3145, 0.1559, 0.62], ["P", 0.6456, 0.663, 0.7831], ["P", 0.0638, 0.4008, 0.9447], ["O", 0.035, 0.1217, 0.7216], ["O", 0.0073, 0.9934, 0.6238], ["O", 0.2388, 0.5453, 0.882], ["O", 0.67, 0.4664, 0.8609], ["O", 0.5032, 0.6799, 0.9207], ["O", 0.2972, 0.6685, 0.6205], ["O", 0.2947, 0.1764, 0.9636], ["Hf", 0.346, 0.5002, 0.7421], ["O", 0.6392, 0.8099, 0.9663], ["Hf", 0.1998, 0.1972, 0.6466], ["O", 0.9992, 0.3248, 0.8222], ["Hf", 0.6137, 0.9061, 0.8512], ["O", 0.1269, 0.3968, 0.7592], ["O", 0.8499, 0.4472, 0.8289], ["P", 0.7642, 0.9837, 0.7885], ["O", 0.6566, 0.2942, 0.9654], ["O", 0.2622, 0.3586, 0.9144], ["O", 0.9965, 0.4974, 0.6184], ["O", 0.6942, 0.6546, 0.8127], ["Hf", 0.8696, 0.7883, 0.65], ["P", 0.7388, 0.1192, 0.7335], ["O", 0.5032, 0.5363, 0.6189], ["O", 0.3688, 0.6781, 0.9663], ["P", 0.2055, 0.2349, 0.7142], ["O", 0.4107, 0.5921, 0.6638], ["O", 0.1372, 0.2849, 0.8682], ["O", 0.9954, 0.2541, 0.9309], ["O", 0.2283, 0.1553, 0.6894], ["O", 0.4047, 0.4517, 0.8697], ["O", 0.8033, 0.0893, 0.763], ["O", 0.2207, 0.0948, 0.8998], ["O", 0.4866, 0.568, 0.7776], ["O", 0.8158, 0.6244, 0.7122], ["O", 0.0355, 0.5322, 0.7909], ["P", 0.0018, 0.7799, 0.9432], ["P", 0.9258, 0.0649, 0.6953], ["O", 0.5416, 0.5229, 0.7243], ["O", 0.8636, 0.6983, 0.964], ["O", 0.697, 0.8271, 0.7745], ["O", 0.5833, 0.0612, 0.7357], ["O", 0.1719, 0.3826, 0.9671], ["Hf", 0.0875, 0.6198, 0.8868], ["O", 0.7, 0.1662, 0.6677], ["O", 0.6569, 0.6162, 0.6629], ["O", 0.6817, 0.3443, 0.6198]]}, "structure_after_r2scan": {"lattice_angstrom": [[9.228, 5.328, 0.0], [-9.228, 5.328, 0.0], [0.0, 0.0, 46.885]], "sites_fractional": [["Si", 0.0008, 0.5004, 0.5826], ["Si", 0.1673, 0.8313, 0.5839], ["Si", 0.0026, 0.9965, 0.587], ["Si", 0.1683, 0.3312, 0.5855], ["Si", 0.328, 0.6657, 0.5858], ["Si", 0.3318, 0.1633, 0.5847], ["Si", 0.5017, 0.5045, 0.5836], ["Si", 0.6699, 0.8346, 0.5857], ["Si", 0.4994, 0.9985, 0.5842], ["Si", 0.6682, 0.3345, 0.5845], ["Si", 0.8343, 0.6651, 0.5821], ["Si", 0.8335, 0.1654, 0.5835], ["C", 0.1656, 0.6655, 0.5698], ["C", 0.3344, 0.9994, 0.5711], ["C", 0.1656, 0.1641, 0.5717], ["C", 0.3324, 0.4999, 0.5719], ["C", 0.5002, 0.8311, 0.5722], ["C", 0.4999, 0.334, 0.5724], ["C", 0.6676, 0.6685, 0.5706], ["C", 0.8368, 0.9998, 0.5721], ["C", 0.6665, 0.1662, 0.5709], ["C", 0.8333, 0.498, 0.5699], ["C", 0.0017, 0.8341, 0.5709], ["C", 0.0016, 0.3322, 0.5715], ["Si", 0.1665, 0.6665, 0.5304], ["Si", 0.3334, 0.9998, 0.5309], ["Si", 0.1657, 0.1656, 0.5313], ["Si", 0.3327, 0.5, 0.5313], ["Si", 0.4999, 0.8324, 0.5315], ["Si", 0.4999, 0.3333, 0.5313], ["Si", 0.6665, 0.6676, 0.5307], ["Si", 0.8343, 0.9997, 0.5313], ["Si", 0.6664, 0.1665, 0.5308], ["Si", 0.8333, 0.4994, 0.5303], ["Si", 0.0007, 0.8343, 0.5309], ["Si", 0.0006, 0.3329, 0.5309], ["C", 0.1667, 0.5, 0.5175], ["C", 0.3333, 0.8333, 0.5175], ["C", 0.1667, 1.0, 0.5175], ["C", 0.3333, 0.3333, 0.5175], ["C", 0.5, 0.6667, 0.5175], ["C", 0.5, 0.1667, 0.5175], ["C", 0.6667, 0.5, 0.5175], ["C", 0.8333, 0.8333, 0.5175], ["C", 0.6667, 1.0, 0.5175], ["C", 0.8333, 0.3333, 0.5175], ["C", 0.0, 0.6667, 0.5175], ["C", 0.0, 0.1667, 0.5175], ["Si", 0.1667, 0.5, 0.4771], ["Si", 0.3333, 0.8333, 0.4771], ["Si", 0.1667, 1.0, 0.4771], ["Si", 0.3333, 0.3333, 0.4771], ["Si", 0.5, 0.6667, 0.4771], ["Si", 0.5, 0.1667, 0.4771], ["Si", 0.6667, 0.5, 0.4771], ["Si", 0.8333, 0.8333, 0.4771], ["Si", 0.6667, 1.0, 0.4771], ["Si", 0.8333, 0.3333, 0.4771], ["Si", 0.0, 0.6667, 0.4771], ["Si", 0.0, 0.1667, 0.4771], ["C", 0.1667, 0.6667, 0.4636], ["C", 0.3333, 0.0, 0.4636], ["C", 0.1667, 0.1667, 0.4636], ["C", 0.3333, 0.5, 0.4636], ["C", 0.5, 0.8333, 0.4636], ["C", 0.5, 0.3333, 0.4636], ["C", 0.6667, 0.6667, 0.4636], ["C", 0.8333, 0.0, 0.4636], ["C", 0.6667, 0.1667, 0.4636], ["C", 0.8333, 0.5, 0.4636], ["C", 0.0, 0.8333, 0.4636], ["C", 0.0, 0.3333, 0.4636], ["Si", 0.1667, 0.6667, 0.4234], ["Si", 0.3333, 0.0, 0.4234], ["Si", 0.1667, 0.1667, 0.4234], ["Si", 0.3333, 0.5, 0.4234], ["Si", 0.5, 0.8333, 0.4234], ["Si", 0.5, 0.3333, 0.4234], ["Si", 0.6667, 0.6667, 0.4234], ["Si", 0.8333, 0.0, 0.4234], ["Si", 0.6667, 0.1667, 0.4234], ["Si", 0.8333, 0.5, 0.4234], ["Si", 0.0, 0.8333, 0.4234], ["Si", 0.0, 0.3333, 0.4234], ["C", 1.0, 0.5, 0.4101], ["C", 0.1667, 0.8333, 0.4101], ["C", 0.0, 0.0, 0.4101], ["C", 0.1667, 0.3333, 0.4101], ["C", 0.3333, 0.6667, 0.4101], ["C", 0.3333, 0.1667, 0.4101], ["C", 0.5, 0.5, 0.4101], ["C", 0.6667, 0.8333, 0.4101], ["C", 0.5, 1.0, 0.4101], ["C", 0.6667, 0.3333, 0.4101], ["C", 0.8333, 0.6667, 0.4101], ["C", 0.8333, 0.1667, 0.4101], ["Si", 1.0, 0.5, 0.3697], ["Si", 0.1667, 0.8333, 0.3697], ["Si", 0.0, 0.0, 0.3697], ["Si", 0.1667, 0.3333, 0.3697], ["Si", 0.3333, 0.6667, 0.3697], ["Si", 0.3333, 0.1667, 0.3697], ["Si", 0.5, 0.5, 0.3697], ["Si", 0.6667, 0.8333, 0.3697], ["Si", 0.5, 1.0, 0.3697], ["Si", 0.6667, 0.3333, 0.3697], ["Si", 0.8333, 0.6667, 0.3697], ["Si", 0.8333, 0.1667, 0.3697], ["C", 0.1667, 0.6667, 0.3562], ["C", 0.3333, 0.0, 0.3562], ["C", 0.1667, 0.1667, 0.3562], ["C", 0.3333, 0.5, 0.3562], ["C", 0.5, 0.8333, 0.3562], ["C", 0.5, 0.3333, 0.3562], ["C", 0.6667, 0.6667, 0.3562], ["C", 0.8333, 0.0, 0.3562], ["C", 0.6667, 0.1667, 0.3562], ["C", 0.8333, 0.5, 0.3562], ["C", 0.0, 0.8333, 0.3562], ["C", 0.0, 0.3333, 0.3562], ["H", 0.1667, 0.6667, 0.3334], ["H", 0.3333, 0.0, 0.3334], ["H", 0.1667, 0.1667, 0.3334], ["H", 0.3333, 0.5, 0.3334], ["H", 0.5, 0.8333, 0.3334], ["H", 0.5, 0.3333, 0.3334], ["H", 0.6667, 0.6667, 0.3334], ["H", 0.8333, 0.0, 0.3334], ["H", 0.6667, 0.1667, 0.3334], ["H", 0.8333, 0.5, 0.3334], ["H", 0.0, 0.8333, 0.3334], ["H", 0.0, 0.3333, 0.3334], ["Si", 0.996, 0.4882, 0.9991], ["Si", 0.1621, 0.8322, 0.9992], ["Si", 0.0002, 0.0108, 0.0004], ["Si", 0.1673, 0.3382, 0.0021], ["Si", 0.3382, 0.6691, 0.0007], ["Si", 0.3253, 0.1666, 0.9978], ["Si", 0.5009, 0.5051, 0.9998], ["Si", 0.6653, 0.8325, 0.0012], ["Si", 0.4995, 0.0025, 0.0013], ["Si", 0.664, 0.3285, 0.9998], ["Si", 0.8405, 0.6722, 0.9985], ["Si", 0.8242, 0.1615, 0.0014], ["C", 0.1646, 0.6632, 0.0111], ["C", 0.3297, 0.9996, 0.0118], ["C", 0.1682, 0.1721, 0.0145], ["C", 0.3358, 0.5031, 0.0145], ["C", 0.5002, 0.8361, 0.0142], ["C", 0.498, 0.3341, 0.0109], ["C", 0.671, 0.6672, 0.0129], ["C", 0.8288, 0.9983, 0.0138], ["C", 0.6633, 0.1671, 0.0155], ["C", 0.8333, 0.4995, 0.0112], ["C", 0.0007, 0.8385, 0.013], ["C", 0.9955, 0.3273, 0.0144], ["Si", 0.1662, 0.6656, 0.053], ["Si", 0.3321, 1.0, 0.0531], ["Si", 0.1673, 0.1677, 0.054], ["Si", 0.3341, 0.5005, 0.0542], ["Si", 0.5001, 0.8341, 0.0541], ["Si", 0.4992, 0.3333, 0.0528], ["Si", 0.6681, 0.6667, 0.0535], ["Si", 0.8323, 0.9995, 0.054], ["Si", 0.6661, 0.1667, 0.0546], ["Si", 0.8333, 0.4998, 0.0529], ["Si", 1.0, 0.8345, 0.0534], ["Si", 0.9988, 0.3317, 0.0542], ["C", 0.1667, 0.5, 0.067], ["C", 0.3333, 0.8333, 0.067], ["C", 0.1667, 1.0, 0.067], ["C", 0.3333, 0.3333, 0.067], ["C", 0.5, 0.6667, 0.067], ["C", 0.5, 0.1667, 0.067], ["C", 0.6667, 0.5, 0.067], ["C", 0.8333, 0.8333, 0.067], ["C", 0.6667, 1.0, 0.067], ["C", 0.8333, 0.3333, 0.067], ["C", 0.0, 0.6667, 0.067], ["C", 0.0, 0.1667, 0.067], ["Si", 0.1667, 0.5, 0.1074], ["Si", 0.3333, 0.8333, 0.1074], ["Si", 0.1667, 1.0, 0.1074], ["Si", 0.3333, 0.3333, 0.1074], ["Si", 0.5, 0.6667, 0.1074], ["Si", 0.5, 0.1667, 0.1074], ["Si", 0.6667, 0.5, 0.1074], ["Si", 0.8333, 0.8333, 0.1074], ["Si", 0.6667, 1.0, 0.1074], ["Si", 0.8333, 0.3333, 0.1074], ["Si", 0.0, 0.6667, 0.1074], ["Si", 0.0, 0.1667, 0.1074], ["C", 0.1667, 0.6667, 0.1209], ["C", 0.3333, 0.0, 0.1209], ["C", 0.1667, 0.1667, 0.1209], ["C", 0.3333, 0.5, 0.1209], ["C", 0.5, 0.8333, 0.1209], ["C", 0.5, 0.3333, 0.1209], ["C", 0.6667, 0.6667, 0.1209], ["C", 0.8333, 0.0, 0.1209], ["C", 0.6667, 0.1667, 0.1209], ["C", 0.8333, 0.5, 0.1209], ["C", 0.0, 0.8333, 0.1209], ["C", 0.0, 0.3333, 0.1209], ["Si", 0.1667, 0.6667, 0.1611], ["Si", 0.3333, 0.0, 0.1611], ["Si", 0.1667, 0.1667, 0.1611], ["Si", 0.3333, 0.5, 0.1611], ["Si", 0.5, 0.8333, 0.1611], ["Si", 0.5, 0.3333, 0.1611], ["Si", 0.6667, 0.6667, 0.1611], ["Si", 0.8333, 0.0, 0.1611], ["Si", 0.6667, 0.1667, 0.1611], ["Si", 0.8333, 0.5, 0.1611], ["Si", 0.0, 0.8333, 0.1611], ["Si", 0.0, 0.3333, 0.1611], ["C", 1.0, 0.5, 0.1744], ["C", 0.1667, 0.8333, 0.1744], ["C", 0.0, 0.0, 0.1744], ["C", 0.1667, 0.3333, 0.1744], ["C", 0.3333, 0.6667, 0.1744], ["C", 0.3333, 0.1667, 0.1744], ["C", 0.5, 0.5, 0.1744], ["C", 0.6667, 0.8333, 0.1744], ["C", 0.5, 1.0, 0.1744], ["C", 0.6667, 0.3333, 0.1744], ["C", 0.8333, 0.6667, 0.1744], ["C", 0.8333, 0.1667, 0.1744], ["Si", 1.0, 0.5, 0.2148], ["Si", 0.1667, 0.8333, 0.2148], ["Si", 0.0, 0.0, 0.2148], ["Si", 0.1667, 0.3333, 0.2148], ["Si", 0.3333, 0.6667, 0.2148], ["Si", 0.3333, 0.1667, 0.2148], ["Si", 0.5, 0.5, 0.2148], ["Si", 0.6667, 0.8333, 0.2148], ["Si", 0.5, 1.0, 0.2148], ["Si", 0.6667, 0.3333, 0.2148], ["Si", 0.8333, 0.6667, 0.2148], ["Si", 0.8333, 0.1667, 0.2148], ["C", 0.1667, 0.6667, 0.2283], ["C", 0.3333, 0.0, 0.2283], ["C", 0.1667, 0.1667, 0.2283], ["C", 0.3333, 0.5, 0.2283], ["C", 0.5, 0.8333, 0.2283], ["C", 0.5, 0.3333, 0.2283], ["C", 0.6667, 0.6667, 0.2283], ["C", 0.8333, 0.0, 0.2283], ["C", 0.6667, 0.1667, 0.2283], ["C", 0.8333, 0.5, 0.2283], ["C", 0.0, 0.8333, 0.2283], ["C", 0.0, 0.3333, 0.2283], ["H", 0.1667, 0.6667, 0.2511], ["H", 0.3333, 0.0, 0.2511], ["H", 0.1667, 0.1667, 0.2511], ["H", 0.3333, 0.5, 0.2511], ["H", 0.5, 0.8333, 0.2511], ["H", 0.5, 0.3333, 0.2511], ["H", 0.6667, 0.6667, 0.2511], ["H", 0.8333, 0.0, 0.2511], ["H", 0.6667, 0.1667, 0.2511], ["H", 0.8333, 0.5, 0.2511], ["H", 0.0, 0.8333, 0.2511], ["H", 0.0, 0.3333, 0.2511], ["O", 0.5426, 0.8514, 0.6763], ["P", 0.5081, 0.6786, 0.9514], ["O", 0.1534, 0.5261, 0.927], ["O", 0.4216, 0.3656, 0.6588], ["O", 0.7515, 0.7672, 0.8748], ["P", 0.226, 0.9811, 0.8767], ["O", 0.9957, 0.158, 0.6723], ["O", 0.1426, 0.8211, 0.964], ["P", 0.0494, 0.4512, 0.8234], ["O", 0.5413, 0.6902, 0.8408], ["O", 0.5387, 0.9698, 0.8655], ["O", 0.2453, 0.3745, 0.7052], ["P", 0.417, 0.7029, 0.6838], ["O", 0.1699, 0.3193, 0.6206], ["Hf", 0.0514, 0.1301, 0.8408], ["O", 0.6912, 0.3609, 0.7305], ["O", 0.7995, 0.0179, 0.7122], ["Hf", 0.6334, 0.5848, 0.8564], ["Hf", 0.1466, 0.1331, 0.935], ["O", 0.9662, 0.0084, 0.8031], ["O", 0.0131, 0.7326, 0.6636], ["O", 0.8672, 0.2524, 0.7329], ["O", 0.3854, 0.0877, 0.8596], ["Hf", 0.8264, 0.328, 0.6431], ["O", 0.0669, 0.5454, 0.7412], ["O", 0.3202, 0.2619, 0.7401], ["P", 0.5156, 0.0775, 0.8497], ["O", 0.0127, 0.6638, 0.9218], ["O", 0.4328, 0.6605, 0.7136], ["O", 0.3126, 0.6368, 0.7636], ["O", 0.9813, 0.4385, 0.9649], ["P", 0.5127, 0.5227, 0.651], ["O", 0.7084, 0.9411, 0.8125], ["P", 0.6561, 0.1548, 0.9515], ["O", 0.929, 0.4158, 0.8832], ["O", 0.8776, 0.0563, 0.8603], ["P", 0.7042, 0.5099, 0.7313], ["O", 0.7471, 0.5675, 0.764], ["O", 0.9094, 0.9038, 0.6868], ["O", 0.6553, 0.1505, 0.9206], ["P", 0.8631, 0.4738, 0.861], ["O", 0.1677, 0.8216, 0.6182], ["Hf", 0.1389, 0.6649, 0.6448], ["O", 0.1512, 0.5698, 0.8428], ["P", 0.1555, 0.52, 0.7641], ["O", 0.0163, 0.8994, 0.929], ["O", 0.1224, 0.9849, 0.855], ["O", 0.9612, 0.46, 0.6743], ["Hf", 0.9036, 0.4403, 0.7145], ["O", 0.5175, 0.0229, 0.9661], ["O", 0.6867, 0.8528, 0.621], ["O", 0.5969, 0.1626, 0.8254], ["O", 0.0047, 0.0523, 0.9677], ["O", 0.2251, 0.8399, 0.8811], ["O", 0.5044, 0.5391, 0.9648], ["Hf", 0.6445, 0.9919, 0.6444], ["O", 0.8248, 0.1657, 0.6192], ["O", 0.5072, 0.9992, 0.6193], ["P", 0.3014, 0.4017, 0.8865], ["O", 0.8336, 0.6627, 0.6162], ["O", 0.9617, 0.6363, 0.8629], ["O", 0.7854, 0.1475, 0.9669], ["O", 0.2725, 0.6946, 0.679], ["O", 0.3169, 0.153, 0.6193], ["P", 0.676, 0.6294, 0.7847], ["P", 0.0747, 0.3928, 0.9448], ["O", 0.0585, 0.1151, 0.7221], ["O", 0.01, 0.9887, 0.6233], ["O", 0.2701, 0.5247, 0.8829], ["O", 0.7042, 0.4247, 0.8621], ["O", 0.5121, 0.6875, 0.9205], ["O", 0.3008, 0.6635, 0.6197], ["O", 0.2978, 0.163, 0.9637], ["Hf", 0.3779, 0.4944, 0.7413], ["O", 0.6443, 0.8117, 0.966], ["Hf", 0.2065, 0.1948, 0.6463], ["O", 0.052, 0.311, 0.822], ["Hf", 0.6751, 0.881, 0.8561], ["O", 0.1608, 0.3811, 0.7603], ["O", 0.8891, 0.4157, 0.8306], ["P", 0.8169, 0.9536, 0.7905], ["O", 0.6603, 0.2949, 0.9649], ["O", 0.2754, 0.3345, 0.9163], ["O", 0.9979, 0.4956, 0.6183], ["O", 0.7142, 0.6074, 0.8142], ["Hf", 0.8794, 0.7833, 0.6496], ["P", 0.7614, 0.0922, 0.7381], ["O", 0.5112, 0.5337, 0.6184], ["O", 0.373, 0.6786, 0.9659], ["P", 0.2277, 0.2271, 0.7136], ["O", 0.4213, 0.5929, 0.6619], ["O", 0.2019, 0.2759, 0.8661], ["O", 0.0046, 0.2489, 0.9301], ["O", 0.2435, 0.1463, 0.6883], ["O", 0.4576, 0.4479, 0.878], ["O", 0.8355, 0.0543, 0.7651], ["O", 0.2451, 0.0703, 0.9028], ["O", 0.5181, 0.5636, 0.7776], ["O", 0.8447, 0.6021, 0.7147], ["O", 0.0704, 0.5154, 0.7923], ["P", 0.0089, 0.7679, 0.9424], ["P", 0.9446, 0.0516, 0.6968], ["O", 0.573, 0.5194, 0.7238], ["O", 0.8701, 0.6869, 0.9631], ["O", 0.7613, 0.7984, 0.7763], ["O", 0.6073, 0.0311, 0.742], ["O", 0.1779, 0.3743, 0.9674], ["Hf", 0.125, 0.6075, 0.888], ["O", 0.711, 0.1673, 0.6684], ["O", 0.6654, 0.6115, 0.6625], ["O", 0.6828, 0.3412, 0.6193]]}, "definitions": "The barrier for holes is the channel's valence edge less the insulator's, and that for electrons is the insulator's conduction edge less the channel's. By our own rule, the glass's valence edge passes over one filled level for every 20 anions, which in oxides usually puts it 0.2 to 0.7 eV under the highest, and with nitrogen can put it further. Its conduction edge passes over up to as many empty levels that are spread over fewer than ten atoms.", "run_times": ["r²SCAN and HSE06 on the channel's crystal (8 atoms): 8 s on 16 vCPUs (Intel Xeon).", "melt, quench and vibrations of the glass with PET-MAD, 6 runs (99 atoms): 1,644 to 2,021 s each on 4 vCPUs (AMD EPYC).", "r²SCAN relaxation of the glass in the DFT code, 6 runs (99 atoms): 142 to 767 s each on 16 vCPUs (AMD EPYC, Intel Xeon).", "levels of the glass in the DFT code, once with HSE06 and twice with dielectric-dependent PBE0, 6 runs (99 atoms): 315 to 812 s each on 16 vCPUs (AMD EPYC, Intel Xeon).", "melt and quench of the insulator on the channel with PET-MAD, 10 runs (279 atoms): 966 to 2,751 s each on 16 vCPUs (AMD EPYC, Intel Xeon).", "r²SCAN relaxation of the stack in the DFT code, 10 runs (375 atoms): 264 to 653 s each on 16 vCPUs (AMD EPYC, Intel Xeon)."]}